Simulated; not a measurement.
{"formula": "CaTiVO5", "space_group": "C2/c", "property": "orbital make-up of the electronic states", "method": {"name": "r²SCAN+U (U = 1.4 eV on Ti and 1 eV on V), with Löwdin's projections of the states", "program": "our DFT code", "known_error": "In our tests on eleven compounds of Cr to Ni, VASP's U, which acts on other orbitals than our DFT code's, gave the d states 1 to 9 points more of the valence edge, in one made the lowest empty state another band's, and moved the d states' centre up by up to 0.4 eV and the anion's p down by up to 0.6 in the five where those were compared, while another choice of orbitals often changes a share by 10 to 60% of itself."}, "notes": ["Our DFT code projects the states on free atoms' orbitals, made orthogonal by Löwdin's method, and our own script averages over energy, so counts and shares are approximate.", "A shell's centre is the mean energy of the middle 80% of its filled states, over all its element's atoms, and its marks are the means around their 10% and 90% points. Its count includes its share of the bonds, so a formally empty shell has one too.", "What a shell has below the lowest energy that is counted, as in the 2s bands of N, O and F, is left out, so its count can be short.", "Energies are from the valence-band top, and states are counted down to −12 eV. A shell may have gaps between its marks, so its centre is a mean and needn't be a level. Weight in a distant band can pull a mark far out, and the centre too.", "The U lowers the filled states of the shell that it acts on and raises the empty ones, so these figures depend on its size.", "The shares of the highest filled and the lowest empty state are means over any states that are degenerate with them. Those within 0.3 eV can differ, since a flatter band nearby can outweigh that state.", "The rest of the states lies in shells that aren't named, such as most elements' outer s, or in no orbital, as between the atoms. Most metals' empty p shells aren't projected on, so their neighbours' counts and shares take in part of that weight.", "The empty d shell of Ca is projected on for the shares, and not for the counts.", "The d shell of Ca is wide enough to take in part of the neighbours' states, so its weight in the filled states can be too high.", "The remaining notes are on the crystal's structure and ground state.", "r²SCAN+U can choose the wrong magnetic order, or give one to a crystal that really has none.", "A U can give moments to a compound with one d electron that really has none, as it does the metal SrVO₃, and VO₂, whose ions really pair."], "caution": "The crystal's structure or ground state is in some doubt; see the notes after the results.", "values": {"filled_shells": {"Ti 3d": {"electrons_per_atom": 1.9, "centre_eV": -5.4, "lower_mark_eV": -6.4, "upper_mark_eV": -3.2}, "V 3d": {"electrons_per_atom": 3.0, "centre_eV": -4.5, "lower_mark_eV": -6.3, "upper_mark_eV": -0.3}, "O 2p": {"electrons_per_atom": 5.0, "centre_eV": -4.6, "lower_mark_eV": -6.2, "upper_mark_eV": -2.9}}, "shares_within_0.3_eV_of_the_valence_band_top_percent": {"V 3d": 63, "O 2p": 28, "Ti 3d": 4, "Ca 3d": 1, "the rest": 3}, "shares_within_0.3_eV_of_the_conduction_band_bottom_percent": {"V 3d": 50, "Ti 3d": 37, "O 2p": 11, "Ca 3d": 1, "the rest": 2}, "shares_of_the_highest_filled_state_percent": {"V 3d": 62, "O 2p": 33, "Ca 3d": 3, "the rest": 2}, "shares_of_the_lowest_empty_state_percent": {"V 3d": 51, "Ti 3d": 41, "O 2p": 6, "Ca 3d": 1, "the rest": 1}, "other_spins_edge_below_the_valence_band_top_eV": 2.55, "other_spins_edge_above_the_conduction_band_bottom_eV": 0.47, "top_and_bottom_have_opposite_spins": false}, "structure": {"cell": {"a": 6.591, "b": 9.026, "c": 7.164, "beta": 112.54}, "sites": [["Ca", "4e", 0, 0.3231, 0.25], ["Ti", "4a", 0, 0, 0], ["V", "4e", 0, 0.6766, 0.25], ["O", "4e", 0, 0.0673, 0.25], ["O", "8f", 0.0999, 0.2045, 0.6036], ["O", "8f", 0.1833, 0.449, 0.9229]], "relaxed_in": "r²SCAN+U (U = 1.4 eV on Ti and 1 eV on V)", "starting_structure": "a calculated one from the Alexandria database"}, "ground_state": {"method": "r²SCAN+U", "program": "our DFT code", "energy_above_hull_meV_per_atom": 62, "magnetic_order": "ferromagnetic", "kind_of_order_is_decided_in_this_method": false}, "notes_on_the_results": {"notes": ["The remaining notes are on the crystal's structure and ground state.", "The magnetic order is undecided, since the lowest states are too close to rank with confidence.", "The gap depends on the order: in r²SCAN+U and on the same k-points, another state, with opposed spins and no net moment, has a gap that is 0.40 eV wider.", "The electrons with a U may settle in several states, and this is the lowest that a search found in this cell."]}, "run_times": {"this_property": ["Our DFT code, r²SCAN+U single point with density of states, 2 runs (16 atoms, 180 k-points, 1,089-point k-mesh for the density of states, spin-polarised): 83 to 87 s each on 16 vCPUs (AMD EPYC).", "Of these, the runs added for the analysis of the shells (methods run: r²SCAN+U) used 23 vCPU-minutes.", "Of these, the runs added for the analysis of the band edges (methods run: r²SCAN+U) used 22 vCPU-minutes.", "A calculation may also rest on runs that weren't added for it."]}}